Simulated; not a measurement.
{"formula": "Zr2NiAl3", "space_group": "R-3m", "property": "surface energy and work function", "of": {"face": "(0 1 -1 2)", "terminations": ["half a plane of Zr, with 2 Al at 0.91 Å beneath it as cut", "half a plane of Zr, with NiAl at 0.93 Å beneath it as cut"]}, "method": {"name": "r²SCAN on a slab", "program": "dft", "known_error": "In our r²SCAN tests on four faces of Fe and Ni, work functions were 0.25 to 1.0 eV too low, and Fe's mean surface energy matched measurement; other magnets' are untested."}, "notes": ["The slab was started in the crystal's magnetic order, and no other was tried at the face.", "The surface stress is rough: in our test on one face of a metal, it went from 0.8 to 1.9 N/m with the mesh and the thickness.", "The moments are sizes, for each element's outermost atoms, however deep those lie. Each is within a sphere whose radius is about 0.4 of its atom's shortest bond, so a change in that bond at the face changes the value by that alone.", "The cut leaves half of one plane on each side, and a face that ends in a whole plane can have very different values.", "The slab's two sides differ, so its energy and stress are their means, and any pair of numbers is in the order of the terminations.", "The slab is bare and stoichiometric. A learned potential (PET-OMat) chose its cut and starting positions, from which r²SCAN relaxed it, with its middle held. A reconstruction may have been missed, and no other thickness was tried."], "caution": "The crystal's structure or ground state is in some doubt; see the notes after the results.", "values": {"mean_surface_energy_J_per_m2": 2.02, "work_function_eV": [3.67, 3.68], "mean_tensile_surface_stress_averaged_over_directions_N_per_m": 1.5, "outer_atoms_move_out_from_slab_middle_A": [{"Zr": -0.21}, {"Zr": -0.28}], "moment_within_spheres_of_topmost_atoms_μB": [{"Zr": 0.55, "Ni": 0.35}, {"Zr": 0.5, "Ni": 0.26}], "their_moment_within_spheres_in_the_crystal_μB": [{"Zr": 0.37, "Ni": 0.43}, {"Zr": 0.37, "Ni": 0.43}]}, "structure": {"cell": {"a": 5.257, "c": 12.473}, "sites": [["Zr", "6c", 0, 0, 0.3734], ["Ni", "3a", 0, 0, 0], ["Al", "9d", 0.5, 0, 0.5]], "relaxed_in": "r²SCAN", "starting_structure": "a calculated one from the Materials Project", "slab": {"atoms": 72, "thickness_A": 11.0, "surface_cell": {"a": 10.3, "b": 10.51, "gamma": 90.0}}}, "ground_state": {"method": "r²SCAN", "program": "dft", "energy_above_hull_meV_per_atom": 8, "magnetic_order": "antiferromagnetic"}, "notes_on_the_results": {"notes": ["The cut breaks 27.7 Zr–Al (2.99 to 3.07 Å), 9.2 Zr–Ni (3.08 Å), 7.4 Al–Al (2.63 Å), 7.4 Ni–Al (2.57 Å) and 7.4 Zr–Zr (3.16 to 3.20 Å) bonds per nm², for the two new faces together.", "Another cut of this face gives 2.07 J/m², as the mean of its two sides.", "Another cut of this face gives 2.08 J/m².", "The remaining notes are on the crystal's structure and ground state.", "DFT often gives a metal weak moments that the real one lacks, so this one's may not be real."]}, "run_times": {"this_property": ["The learned potential PET-OMat, first guess at the structure, which DFT may not use (12 atoms): 9 s on 4 vCPUs (Intel Xeon).", "The learned potential PET-OMat, screening and relaxations of candidate slabs, 4 runs (at most 96 atoms): from 40 s (1 face) to 2.2 min (12 faces) on 16 vCPUs (Intel Xeon), summing to 4.5 min.", "r²SCAN relaxation in a fixed cell, 5 runs (spin-polarised, cell with vacuum): from 30 s (24 atoms, 49 k-points, 5 steps) to 3.6 min (72 atoms, 16 k-points, 5 steps) on 16 vCPUs, summing to 8.5 min.", "r²SCAN single point, 9 runs (spin-polarised): from 21 s (12 atoms, 968 k-points) to 9.2 min (72 atoms, 36 k-points, cell with vacuum) on 16 vCPUs, summing to 21 min.", "Together these used 9.1 vCPU-hours.", "These runs were for 5 cuts of its faces together."]}}